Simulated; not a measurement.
{"formula": "Sr3Ag11", "space_group": "Immm", "property": "orbital make-up of the electronic states", "method": {"name": "r²SCAN, with Löwdin's projections of the states", "program": "our DFT code", "known_error": "In our tests on 61 crystals, our DFT code and VASP agreed within 0.05 eV on a centre and 1 point on a share nine times in ten, but another choice of orbitals often changes a share by 10 to 60% of itself, and typically moves a centre by 0.1 eV, or by 0.3 for an early metal's d and 0.7 for a metal's p."}, "notes": ["Our DFT code projects the states on free atoms' orbitals, made orthogonal by Löwdin's method, and our own script averages over energy, so counts and shares are approximate.", "A shell's centre is the mean energy of the middle 80% of its filled states, over all its element's atoms, and its marks are the means around their 10% and 90% points. Its count includes its share of the bonds, so a formally empty shell has one too.", "Energies are from the Fermi level, and states are counted down to −12 eV. A shell may have gaps between its marks, so its centre is a mean and needn't be a level. Weight in a distant band can pull a mark far out, and the centre too.", "Densities of states are of both spins, and are converged to about 5%, except beside narrow peaks and in dips. Those at the Fermi level are averaged over about 0.1 eV, so beside a steep edge they take in its tail.", "The empty d shell of Sr is projected on for the shares, and not for the counts.", "The d shell of Sr is wide enough to take in part of the neighbours' states, so its weight at the Fermi level can be too high."], "caution": "Some of these results are doubtful; see the notes after them.", "values": {"filled_shells": {"Ag 4d": {"electrons_per_atom": 9.9, "centre_eV": -4.81, "lower_mark_eV": -5.9, "upper_mark_eV": -3.7}}, "states_at_the_fermi_level_per_eV_per_atom": 0.3, "mean_states_per_eV_per_atom_in_ranges_from_the_fermi_level": {"−1.5 to 0 eV": 0.3, "−0.3 to 0 eV": 0.33, "0 to 0.3 eV": 0.3, "0 to 1.5 eV": 0.42}, "shares_at_the_fermi_level_percent": {"Sr 4d": 31, "Ag 4d": 8, "the rest": 61}, "states_at_the_fermi_level_per_eV_per_atom_of_its_element": {"Sr 4d": 0.44, "Ag 4d": 0.03}}, "structure": {"cell": {"a": 4.66, "b": 9.881, "c": 13.8}, "sites": [["Sr", "2a", 0, 0, 0], ["Sr", "4i", 0, 0, 0.3071], ["Ag", "2d", 0.5, 0, 0.5], ["Ag", "4h", 0, 0.205, 0.5], ["Ag", "8l", 0, 0.2787, 0.1231], ["Ag", "8l", 0, 0.3575, 0.3252]], "relaxed_in": "r²SCAN", "starting_structure": "a calculated one from the Open Quantum Materials Database"}, "ground_state": {"method": "r²SCAN", "program": "our DFT code", "energy_above_hull_meV_per_atom": 22, "magnetic_order": "none"}, "notes_on_the_results": {"notes": ["Within 1.5 eV of the Fermi level the density of states, per eV and atom and averaged over about 0.1 eV, is highest (0.52) at +1.10 eV. Within 1.5 eV of the Fermi level it is lowest (0.21) at the lower end of that range.", "The rest of the states lies in shells that aren't named, such as most elements' outer s, or in no orbital, as between the atoms. At the Fermi level it is so large that the named shells are a poor description. Most metals' empty p shells aren't projected on, so their neighbours' counts and shares take in part of that weight."]}, "run_times": {"this_property": ["Our DFT code, r²SCAN single point with density of states, 2 runs (14 atoms, 9×9×9 k-mesh, 16×16×16 k-mesh for the density of states): 2.8 to 3.1 min each on 16 vCPUs (AMD EPYC).", "Of these, the runs added for the analysis of the shells (methods run: r²SCAN) used 50 vCPU-minutes.", "Of these, the runs added for the analysis of the Fermi level (methods run: r²SCAN) used 45 vCPU-minutes.", "A calculation may also rest on runs that weren't added for it."]}}